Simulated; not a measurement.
{"formula": "Bi12TiO20", "space_group": "I23", "property": "a calculation that gave no result", "of": {"calculation": "a search for hops corrected by DFT", "settings": {"ion": "O", "by": "vacancy", "directions": 1}}, "method": {"name": "a search for hops corrected by DFT, for the crystal as relaxed in r²SCAN", "program": "UPET 0.3.1, and the DFT code"}, "notes": ["The remaining notes are on the crystal's structure and ground state.", "With spin–orbit coupling a gap in r²SCAN is usually too narrow, so it needn't be nearer the real one than the gap without."], "caution": "The crystal's structure or ground state is in some doubt; see the notes after the results.", "structure": {"cell": {"a": 10.216}, "sites": [["Bi", "24f", 0.0159, 0.1769, 0.3189], ["Ti", "2a", 0, 0, 0], ["O", "8c", 0.1932, 0.1932, 0.1932], ["O", "8c", 0.3967, 0.3967, 0.3967], ["O", "24f", 0.0125, 0.3667, 0.7479]], "relaxed_in": "r²SCAN", "starting_structure": "a calculated one from the Materials Project"}, "ground_state": {"method": "r²SCAN", "program": "dft", "energy_above_hull_meV_per_atom": 0, "magnetic_order": "none"}, "notes_on_the_results": {"notes": ["No barrier is given for O by vacancies, since DFT didn't settle the saddle in 10 steps from the learned potential's structure. The search ran in the learned potential PET-MAD, in a supercell of 66 atoms that repeats every 10.2 Å, with the crystal's lattice held. The vacancy is made by removing O²⁻, against a uniform background charge. As the potential relaxes it in this supercell, without DFT, the vacancy is lowest at O3. It is 0.17 eV higher at O1; 0.22 eV higher when split, with one O between two empty sites, O1 and O2, that lie 5.25 Å apart (that O has 1 Ti at 1.88 Å and 3 Bi at 2.48 Å); and 1.58 eV higher at O2. In r²SCAN, the split form on O1/O2 is the lowest, and O1 is 0.15 eV higher, O3 is 0.96 eV higher and O2 is 1.71 eV higher. Energies are counted from the vacancy's lowest form, and the potential's values, in the same supercell, are in brackets. Those values and all of the potential's other figures below come from structures that the potential relaxed and DFT didn't. The potential's figures are counted from its own lowest form, which it puts 0.25 eV below the one that is lowest in r²SCAN. The vacancy's hops calculated in r²SCAN are one from O1 to O3, of 2.81 Å, with its saddle at 0.38 eV (0.48); one from O1 to O3, of 3.12 Å, at 0.92 eV (0.94); one from O3 to O3, of 3.17 Å along ⟨211⟩, at 1.20 eV (1.11); one from O3 to O3, of 3.08 Å, at 1.80 eV (1.54). DFT's steps broke off before they had settled the saddle at 1.80 eV, so that energy is only the last step's, and is no result. The potential's own energies, on structures that it relaxed and DFT didn't, give 0.94 eV in this supercell. Taken as they stand, DFT's give a path in all three directions at 0.96 eV. That figure comes from a run that broke down, so it is no result. The potential's own figures are also in doubt, since the vacancy's forms shift against each other by 0.71 eV between supercells of 66 and 264 atoms. Within one search, any second potential only recalculates the energies, with no atom moved, and its figures aren't given here.", "The remaining notes are on the crystal's structure and ground state.", "The ground state's band edges weren't searched for again with spin–orbit coupling, so its gap with that may be too wide.", "Without spin–orbit coupling, a wide gap in r²SCAN of an oxide of Bi is typically within about 10% of the measured edge of absorption."]}, "run_times": {"this_calculation": ["The learned potential PET-MAD, relaxations and nudged elastic bands for a vacancy's hops, then single points of the smaller cell in PET-OMat (65 atoms, at least 11 paths, minima and saddles relaxed again with 263 atoms): 74 min on 16 vCPUs (AMD EPYC).", "The learned potential PET-MAD, finite-difference Hessian to precondition DFT's steps, 8 runs (65 atoms): 53 to 88 s each on 4 vCPUs (AMD EPYC), summing to 10 min.", "r²SCAN single point, 37 runs (65 atoms, 1 k-point, charged cell): 17 to 84 s each on 4 vCPUs (AMD EPYC), summing to 17 min.", "Together these used 22 vCPU-hours."]}}